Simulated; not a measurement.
{"formula": "ZnSiAsP", "space_group": "Cc", "property": "point defect", "of": {"defect": "Zn vacancy"}, "method": {"name": "DD-RSH-CAM supercell at one k-point, with the atoms held where r²SCAN left them after a search in PBEsol, and corrected for its size", "program": "VASP 6.6.1, with our DFT code for the band gap and the permittivities, and pydefect 0.10.1 for the correction"}, "notes": ["Charges from +2 to −2 were calculated, in a supercell of 48 atoms whose images lie 10.2 Å apart. There, at one mean-value k-point, away from Γ, VASP relaxed 30 defect structures with PBEsol, and then, with r²SCAN, the best at each charge that the defect held. A relaxation stops, often at its first step in the second functional, once it is predicted to gain under 4 meV more in the first or 8 meV in the second, and that gain is counted. One that runs out of steps may have up to 50 meV left. The size correction (after Kumagai and Oba) uses a static permittivity of 11.8 to 12.0 by axis.", "The remaining notes are on the crystal's structure and ground state.", "The gap in r²SCAN is typically 20 to 30% too narrow, by our tests."], "caution": "Some of these results are doubtful; see the notes after them.", "values": {"host_band_gap_eV": 1.84, "stable_charges": [2, 0, -1, -2], "further_charges_may_be_stable": true, "transition_levels": [{"charges": "+2/0", "above_valence_band_eV": null, "below_conduction_band_eV": null}, {"charges": "0/-1", "above_valence_band_eV": null, "below_conduction_band_eV": null}, {"charges": "-1/-2", "above_valence_band_eV": 0.69, "below_conduction_band_eV": 1.15}]}, "structure": {"cell": {"a": 7.771, "b": 7.766, "c": 6.576, "beta": 125.75}, "sites": [["Zn", "4a", 0, 0.1338, 0], ["Si", "4a", 0.0137, 0.3803, 0.4998], ["As", "4a", 0.1403, 0.1307, 0.7499], ["P", "4a", 0.1256, 0.3842, 0.2502]], "relaxed_in": "r²SCAN", "starting_structure": "a calculated one from the Open Quantum Materials Database"}, "ground_state": {"method": "r²SCAN", "program": "our DFT code", "energy_above_hull_meV_per_atom": 4, "magnetic_order": "none"}, "notes_on_the_results": {"notes": ["VASP then ran DD-RSH-CAM on five of the defect's structures and on the perfect cell, with the atoms held. Those are the states that were stable in r²SCAN or might become so, and the hybrid hasn't tested any other charge. The valence-band top is the perfect cell's highest level, moved by r²SCAN's step from its k-point to the true top, and the gap of 1.8 eV is DD-RSH-CAM's by our DFT code. DD-RSH-CAM's share of exact exchange falls from 100% at short range to 10% at long range, which is the inverse of the crystal's electronic permittivity, and is half way between at 0.4 Å.", "A carrier is widely spread in the hybrid. In so small a cell its exchange with itself and the size correction then make its level too deep, so that isn't settled. In our tests such acceptors came out 0.15 to 0.35 eV deeper than measured.", "As the Fermi level rises through the gap, the defect's charge goes from +2 to 0, then −1, then −2. (+2/0) isn't settled, and came out 0.09 eV above the valence-band top and 1.74 eV below the conduction-band bottom. It takes more than one electron at once (negative U), and there the charge +1 lies 0.46 eV higher. (0/−1) isn't settled, and came out 0.22 eV above the valence-band top and 1.62 eV below the conduction-band bottom. (−1/−2) lies 0.69 eV above the valence-band top and 1.15 eV below the conduction-band bottom.", "Counting from the valence-band top, the study from r²SCAN's energies, in HSE06's gap of 1.8 eV, has (+2/−1) at 0.12 eV; (−1/−2) at 0.46 eV. That puts (+2/−1) 1.69 eV and (−1/−2) 1.35 eV below HSE06's conduction-band bottom.", "At a charge of −2, its 2 nearest P (at first 2.36 Å away) move about 0.15 Å inwards, and its 2 nearest As (at first 2.45 Å away) move about 0.2 Å inwards. At a charge of −1, with one unpaired electron and 58% of the atoms' spin on two As, its 2 nearest P (at first 2.36 Å away) move about 0.15 Å inwards, and its 2 nearest As (at first 2.45 Å away) move about 0.15 Å inwards. At a charge of 0, its 2 nearest P (at first 2.36 Å away) move about 0.15 Å inwards, and its 2 nearest As (at first 2.45 Å away) move about 0.15 Å inwards. At a charge of +2, one As atom nearby moves 2.3 Å, into the empty site, and then has 2 P at 2.38 to 2.43 Å and 1 As at 2.53 Å.", "At a charge of 0 and −1 a carrier has a wide orbital, which in so small a cell gains up to 0.19 eV too much by exchange with itself, so it may be bound that much less.", "At a charge of 0 or above, the vacancy's holes can bond the anions around it in many ways. So further starting structures brought those anions together, or moved one towards the empty site. The most promising new structures, if any, were also relaxed in r²SCAN, and count where it finds them clearly lower. A still lower one isn't ruled out. That near the valence-band top, and at so high a charge, (+2/0) may not lie in the gap at all, given the error of the correction for the cell's size.", "At a charge of +2 it has in effect become As on Zn's site beside a vacancy of As. No barrier to that change was calculated, so a plain vacancy may persist, with other levels. Only the nearest neighbours are listed, so longer bonds may be left out.", "The study in r²SCAN has these doubts, which the hybrid hasn't tested. With the Fermi level at the valence-band top, Si on Zn's site and a distant vacancy of Si together cost 1.1 eV less, so there this vacancy may turn into such a pair."], "on_the_method": {"known_error": "This sort of defect wasn't checked systematically, but donors' levels deeper than 0.1 eV were 0.4 eV from measured ones on average, and anion vacancies' 0.2 eV."}}, "run_times": {"this_property": ["Our DFT code, r²SCAN DFPT permittivity and Born charges with their ground state (8 atoms, 128 k-points, 432-point k-mesh for the density and further k-points of its own for the field's response): 2.7 min on 16 vCPUs (Intel Xeon).", "Our DFT code, RPA@r²SCAN dielectric matrix at one q-point with its ground state (8 atoms, 4 k-points, 672 empty bands, 150 eV screening cutoff): 18 s on 16 vCPUs (AMD EPYC).", "Our DFT code, DD-RSH-CAM single point (8 atoms, 100 k-points): 60 s on 16 vCPUs (AMD EPYC).", "Our DFT code, DD-RSH-CAM's screened stand-in single point with band energies (8 atoms, 100 k-points, bands at 3 k-points): 99 s on 16 vCPUs (AMD EPYC).", "Our DFT code, r²SCAN single point (8 atoms, 60 k-points): 10 s on 4 vCPUs (AMD EPYC).", "Our DFT code, HSE06 single point with band energies (8 atoms, 100 k-points, bands at 3 k-points): 83 s on 16 vCPUs (AMD EPYC).", "Our DFT code, r²SCAN single point with band energies (8 atoms, 128 k-points, bands at 4 k-points): 17 s on 4 vCPUs (AMD EPYC).", "Our DFT code, r²SCAN DFPT Γ-point phonons, permittivity and Born charges with their ground state (8 atoms, 128 k-points, 432-point k-mesh for the density and further k-points of its own for the field's response): 75 s on 16 vCPUs (AMD EPYC).", "pydefect, finite-size charge corrections, 25 runs: 2 to 3 s each on 4 vCPUs, summing to 51 s.", "Its runs, timed or not, include those on the perfect crystal, and the semilocal search for the defect's structures."]}}